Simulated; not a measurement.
{"formula": "LiPaNpO6", "space_group": "P-31c", "property": "Mössbauer parameters", "of": {"nucleus": "237Np"}, "method": {"name": "r²SCAN", "program": "dft", "known_error": "In our tests its isomer shifts missed 6 measured ones by 6 mm/s on average, of a range of 92."}, "notes": ["The parameters are for atoms at rest. They are calculated with harder PAW data than usual. Velocities are for the γ ray of 59.54 keV. The coupling is eQVzz, for the ground level's tabulated quadrupole moment Q of +3886 mb (Stone, IAEA, INDC(NDS)-0833, 2021).", "The isomer shift is against NpAl₂, from the density at the nucleus by a straight line that is fitted to the measured shifts of 6 sites. So few sites, of which only one is in a metal, make the known error itself unsure. The one of Np(VI) was missed by 16 mm/s when it was left out of the fit. We haven't compared this nucleus's calculated couplings with measured ones.", "Spin–orbit coupling is left out, which can move the gradients at and beside Pa and Np. In our tests it moved some heavy elements' by next to nothing, and Bi's in Bi₂Se₃ by over half.", "The gradients are those of the magnetic state, whose order, uneven filling of the orbitals or slight distortion can give a site a gradient or an asymmetry that the structure's symmetry forbids.", "The line was fitted to shifts from −57 to +35 mm/s, so one outside that range may be further off.", "The remaining notes are on the crystal's structure and ground state.", "Few compounds of Pa have been made, so a missing competing phase is likelier than usual.", "A partly filled 5f shell has several states in r²SCAN, and a calculation can end in one that is up to 0.1 eV per atom above the lowest, with another gap and another ranking of the magnetic orders.", "The ground state's moments on neptunium are the spins alone, without the orbital moments that spin–orbit coupling brings. The real moments on neptunium, and their order, may be quite different, or they may vanish.", "r²SCAN puts the filled 5f levels of neptunium too high and the empty ones too low, so the real gap may be much wider than r²SCAN's, as it was by 1.5 to 2 eV in our tests of three dioxides.", "With spin–orbit coupling a gap in r²SCAN is usually too narrow, so it needn't be nearer the real one than the gap without.", "r²SCAN can choose the wrong magnetic order, or give one to a crystal that really has none."], "caution": "The crystal's structure or ground state is in some doubt; see the notes after the results.", "values": {"sites": {"Np": {"isomer_shift_mm_per_s": -62, "quadrupole_coupling_mm_per_s": null}}}, "structure": {"cell": {"a": 5.276, "c": 9.813}, "sites": [["Li", "2c", "1/3", "2/3", 0.25], ["Pa", "2b", 0, 0, 0], ["Np", "2d", "2/3", "1/3", 0.25], ["O", "12i", 0.013, 0.3419, 0.6317]], "relaxed_in": "r²SCAN", "starting_structure": "a calculated one from the Alexandria database"}, "ground_state": {"method": "r²SCAN", "program": "dft", "energy_above_hull_meV_per_atom": 43, "magnetic_order": "antiferromagnetic", "kind_of_order_is_decided_in_this_method": false}, "notes_on_the_results": {"notes": ["At Np the calculation gives a quadrupole coupling eQVzz of +10.58 mm/s, from Vzz = +5.41 along c and η = 0, with Vzz in 10²¹ V/m².", "No quadrupole coupling is given as a value, since the f shell may be partly filled, and this calculation can't be relied on for which of its orbitals are filled.", "No hyperfine field is given, since at Np it usually comes mostly from the 5f electrons' orbital moment, which needs spin–orbit coupling.", "The remaining notes are on the crystal's structure and ground state.", "The magnetic order is undecided, since the lowest states are too close to rank with confidence."]}, "run_times": {"this_property": ["r²SCAN single point with electric field gradients (18 atoms, 196 k-points, spin-polarised, 800 eV cutoff): 1.9 min on 16 vCPUs (Intel Xeon)."]}}